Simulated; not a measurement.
{"formula": "Bi4GeS7", "space_group": "Cm", "property": "infrared spectrum", "method": {"name": "r²SCAN+rVV10, from the harmonic vibrations at Γ and the Born charges, with the response to a field in r²SCAN", "program": "dft", "known_error": "In our tests of r²SCAN on 200 measured infrared and Raman lines of 41 crystals, half of the frequencies were within 1.6% and nine in ten within 7%, soft ones worst, but no intensity was compared with a measurement."}, "notes": ["By symmetry, the optical modes are 22A′ + 11A″, seen in both Raman and infrared spectra.", "Only a few kinds of bond are examined in naming a mode's motion, so it may also stretch others.", "The lines are at their harmonic, transverse frequencies, and a negative one is imaginary. Stability away from Γ wasn't calculated. Intensities are areas, averaged over directions and for a mole of the formula as it's written. A relative one has the largest as 100. Brackets give the direction of the field that is absorbed. Only the main shares of the kinetic energy are given.", "r²SCAN can greatly overstate the polar distortion of a salt of Pb or Bi, and the frequencies and the static permittivity may then be well off.", "The remaining notes are on the crystal's structure and ground state.", "The ground state's two gaps alone don't show whether spin–orbit coupling has inverted the bands.", "Without spin–orbit coupling, the gap in r²SCAN+rVV10 of a compound of Pb, Bi or Po can be far wider than the real one, as it is in PbTe and Bi₂Te₃.", "With spin–orbit coupling a gap in r²SCAN+rVV10 is usually too narrow, unless the bands are inverted, so it needn't be nearer the real one than the gap without."], "caution": "Some of these results are doubtful; see the notes after them.", "structure": {"cell": {"a": 12.954, "b": 3.948, "c": 11.982, "beta": 105.05}, "sites": [["Bi", "2a", 0, 0, 0], ["Bi", "2a", 0.1419, 0, 0.426], ["Bi", "2a", 0.3061, 0, 0.1527], ["Bi", "2a", 0.6611, 0, 0.7484], ["Ge", "2a", 0.8962, 0, 0.5712], ["S", "2a", 0.0243, 0, 0.7722], ["S", "2a", 0.2789, 0, 0.6389], ["S", "2a", 0.3456, 0, 0.9436], ["S", "2a", 0.5272, 0, 0.5316], ["S", "2a", 0.662, 0, 0.0276], ["S", "2a", 0.7525, 0, 0.3532], ["S", "2a", 0.9615, 0, 0.2131]], "relaxed_in": "r²SCAN+rVV10", "starting_structure": "a calculated one from the Alexandria database"}, "values": {"infrared_active_lines": 33, "strongest_line_cm-1": null, "as_calculated_for_the_unstable_structure": {"strongest_line_cm-1": null, "its_intensity_km_per_mol": null, "total_intensity_km_per_mol": 13262, "highest_polar_longitudinal_frequency_cm-1": 294, "lines": [{"frequency_cm-1": -48, "symmetry": "A″ (∥ b)", "relative_intensity": 100, "raman_active": true, "kinetic_energy": "S 51%, Ge 47%", "motion": "stretches Ge–S"}, {"frequency_cm-1": 10, "symmetry": "A″ (∥ b)", "relative_intensity": 3, "raman_active": true, "kinetic_energy": "Bi 84%"}, {"frequency_cm-1": 22, "symmetry": "A′ (⊥ b)", "relative_intensity": 26, "raman_active": true, "kinetic_energy": "Bi 56%, Ge 32%"}, {"frequency_cm-1": 40, "symmetry": "A″ (∥ b)", "relative_intensity": 0, "raman_active": true, "kinetic_energy": "Bi 93%"}, {"frequency_cm-1": 41, "symmetry": "A′ (⊥ b)", "relative_intensity": 37, "raman_active": true, "kinetic_energy": "S 51%, Bi 41%"}, {"frequency_cm-1": 45, "symmetry": "A′ (⊥ b)", "relative_intensity": 2, "raman_active": true, "kinetic_energy": "Bi 79%"}, {"frequency_cm-1": 51, "symmetry": "A″ (∥ b)", "relative_intensity": 1, "raman_active": true, "kinetic_energy": "Bi 94%"}, {"frequency_cm-1": 56, "symmetry": "A′ (⊥ b)", "relative_intensity": 5, "raman_active": true, "kinetic_energy": "Bi 89%"}, {"frequency_cm-1": 68, "symmetry": "A′ (⊥ b)", "relative_intensity": 29, "raman_active": true, "kinetic_energy": "Bi 53%, S 46%"}, {"frequency_cm-1": 79, "symmetry": "A″ (∥ b)", "relative_intensity": 45, "raman_active": true, "kinetic_energy": "Ge 35%, Bi 33%, S 32%"}, {"frequency_cm-1": 82, "symmetry": "A′ (⊥ b)", "relative_intensity": 7, "raman_active": true, "kinetic_energy": "Bi 77%, S 20%"}, {"frequency_cm-1": 92, "symmetry": "A′ (⊥ b)", "relative_intensity": 5, "raman_active": true, "kinetic_energy": "Bi 60%, S 27%"}, {"frequency_cm-1": 95, "symmetry": "A″ (∥ b)", "relative_intensity": 54, "raman_active": true, "kinetic_energy": "S 86%", "motion": "stretches Bi–S"}, {"frequency_cm-1": 110, "symmetry": "A′ (⊥ b)", "relative_intensity": 12, "raman_active": true, "kinetic_energy": "Ge 46%, Bi 31%, S 23%"}, {"frequency_cm-1": 117, "symmetry": "A′ (⊥ b)", "relative_intensity": 8, "raman_active": true, "kinetic_energy": "S 51%, Bi 43%"}, {"frequency_cm-1": 134, "symmetry": "A′ (⊥ b)", "relative_intensity": 20, "raman_active": true, "kinetic_energy": "S 66%, Bi 33%"}, {"frequency_cm-1": 150, "symmetry": "A′ (⊥ b)", "relative_intensity": 0, "raman_active": true, "kinetic_energy": "Ge 48%, Bi 27%, S 25%"}, {"frequency_cm-1": 164, "symmetry": "A′ (⊥ b)", "relative_intensity": 29, "raman_active": true, "kinetic_energy": "S 90%", "motion": "stretches Bi–S"}, {"frequency_cm-1": 168, "symmetry": "A″ (∥ b)", "relative_intensity": 5, "raman_active": true, "kinetic_energy": "S 97%", "motion": "stretches Bi–S"}, {"frequency_cm-1": 181, "symmetry": "A″ (∥ b)", "relative_intensity": 0, "raman_active": true, "kinetic_energy": "S 98%", "motion": "stretches Bi–S"}, {"frequency_cm-1": 187, "symmetry": "A′ (⊥ b)", "relative_intensity": 63, "raman_active": true, "kinetic_energy": "S 78%", "motion": "stretches Bi–S"}, {"frequency_cm-1": 207, "symmetry": "A″ (∥ b)", "relative_intensity": 2, "raman_active": true, "kinetic_energy": "S 97%", "motion": "stretches Bi–S"}, {"frequency_cm-1": 208, "symmetry": "A′ (⊥ b)", "relative_intensity": 4, "raman_active": true, "kinetic_energy": "S 93%", "motion": "stretches Bi–S"}, {"frequency_cm-1": 214, "symmetry": "A″ (∥ b)", "relative_intensity": 0, "raman_active": true, "kinetic_energy": "S 100%"}, {"frequency_cm-1": 221, "symmetry": "A′ (⊥ b)", "relative_intensity": 6, "raman_active": true, "kinetic_energy": "S 93%", "motion": "stretches Bi–S"}, {"frequency_cm-1": 224, "symmetry": "A′ (⊥ b)", "relative_intensity": 0, "raman_active": true, "kinetic_energy": "S 96%", "motion": "stretches Bi–S"}, {"frequency_cm-1": 239, "symmetry": "A′ (⊥ b)", "relative_intensity": 2, "raman_active": true, "kinetic_energy": "S 95%", "motion": "stretches Bi–S"}, {"frequency_cm-1": 245, "symmetry": "A″ (∥ b)", "relative_intensity": 0, "raman_active": true, "kinetic_energy": "S 100%", "motion": "stretches Bi–S"}, {"frequency_cm-1": 246, "symmetry": "A′ (⊥ b)", "relative_intensity": 4, "raman_active": true, "kinetic_energy": "S 94%", "motion": "stretches Bi–S"}, {"frequency_cm-1": 257, "symmetry": "A′ (⊥ b)", "relative_intensity": 3, "raman_active": true, "kinetic_energy": "S 95%", "motion": "stretches Bi–S"}, {"frequency_cm-1": 274, "symmetry": "A′ (⊥ b)", "relative_intensity": 0, "raman_active": true, "kinetic_energy": "S 91%", "motion": "stretches Bi–S"}, {"frequency_cm-1": 277, "symmetry": "A′ (⊥ b)", "relative_intensity": 0, "raman_active": true, "kinetic_energy": "S 97%", "motion": "stretches Bi–S"}, {"frequency_cm-1": 293, "symmetry": "A′ (⊥ b)", "relative_intensity": 0, "raman_active": true, "kinetic_energy": "S 96%", "motion": "stretches Bi–S"}]}}, "ground_state": {"method": "r²SCAN+rVV10", "program": "dft", "energy_above_hull_meV_per_atom": 49, "magnetic_order": "none"}, "notes_on_the_results": {"notes": ["The mode at 48i cm⁻¹ would give the strongest line if its frequency were real. No line or strength counts as a value, since the structure is unstable.", "The Born charges, as means over directions and each element's atoms, are 5.70 for Bi, 4.52 for Ge and −3.90 for S. A line's dipole needn't follow from the mean Born charges, since their principal values run from 3.52 to 7.33 for Bi, from 2.43 to 6.02 for Ge and from −5.92 to −2.03 for S.", "An imaginary frequency means that in r²SCAN+rVV10 the crystal would distort along that vibration. Moving the atoms along the vibration at 48i cm⁻¹ would lower the space group to P1.", "Spin–orbit coupling more than halves the gap in r²SCAN+rVV10, so these values, which leave it out, may be far off.", "The remaining notes are on the crystal's structure and ground state.", "The crystal's relaxation moved far from the starting structure.", "The crystal's strongest bonds, judged by their lengths, formed layers before its relaxation, and now form a three-dimensional network."]}, "run_times": {"this_property": ["r²SCAN+rVV10 finite-difference Γ-point phonons with their ground state (12 atoms, 80 k-points): 2.8 min on 16 vCPUs (AMD EPYC).", "r²SCAN DFPT permittivity and Born charges with their ground state (12 atoms, 80 k-points, 540-point k-mesh for the density and further k-points of its own for the field's response): 2.3 min on 16 vCPUs (AMD EPYC).", "Together these used 80 vCPU-minutes."]}}